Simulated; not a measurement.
{"conductor": "Ru (hcp)", "boundary": "(11-23)[1-100] symmetric tilt boundary", "disorientation_deg": 87, "guest": "H", "series": ["The resistance that guests add to the (11-23)[1-100] symmetric tilt boundary of Ru (hcp)", "The resistance that H adds to conductors' grain boundaries"], "method": "Landauer transmission at zero bias between two semi-infinite perfect crystals, from plane-wave PAW DFT in our DFT code, in r²SCAN, PBEsol and LAK (the meta-GGA of Lebeda, Aschebrock and Kümmel), all on one structure. The junction's potential comes from a slab of 102 atoms, with about 15 Å or more of each crystal, k-points that span 38 Å or more, a Gaussian smearing of 0.1 eV and no search for lower electronic states. Each crystal's potential comes from a bulk run of its own. The plane waves fade out smoothly around 510 eV in r²SCAN, 480 eV in PBEsol and 570 eV in LAK. The conductance per area, G, is averaged over the electrons' energies at 300 K, with the atoms at rest, and is summed over 515 inequivalent k-points in r²SCAN, which the program refined. With G₁ and G₂ the perfect crystals' ballistic conductances, the specific resistance is 1/G − (1/G₁ + 1/G₂)/2, a formula that takes the arriving electrons' directions to be randomised. 1 fΩ m² is 10⁻¹⁵ Ω m². Those sizes and methods are of the cell with 3.63 guests per nm². The clean boundary has the same cutoffs, in its own repeat.", "structure_found_by": "The clean boundary is flat, ordered and at 0 K. 1,621 trials on interatomic potentials, ranked by the learned potential PET-MAD, proposed its forms. r²SCAN relaxed the best in a periodic bicrystal, whose boundaries are about 13 Å apart, and this is the lowest that ended soundly, or the simplest that ties with it. It was then set between two perfect crystals at r²SCAN's lattice, which were held at the offset of that bicrystal's grains, and r²SCAN relaxed the 19 Å between them again, in a slab with about 7 Å or more of each. At 1.21 guests per nm², a learned potential proposed the guest's sites, r²SCAN relaxed 7 of them, and the lowest sound one was taken. Each denser cell starts from that site in a smaller repeat, with no new search, so it needn't be the lowest form at its coverage, and whether it would form wasn't calculated. Every cell was relaxed as a bicrystal with guests at one of its two boundaries, whose grains could part and slide, and then between perfect crystals as the clean one was. The guests are an ordered array, and not a random one. The dilute guest had no moment over 0.1 μB, so no cell has spin.", "tests": "On 15 ordered grain boundaries in 11 conductors, 25 Å of each crystal in the slab changed the resistance by at most 0.5%. Relaxing a region about 10 Å thicker around each of those boundaries changed its resistance by at most 2%. As a second code, SIESTA with TBtrans repeated 200 of our smaller ordered boundaries in PBEsol, on the same structures and by the same formula. Of those, 95 had a guest, and 183 were drawn at random. It gave no result on 2 more. Our DFT code's whole resistance differed from SIESTA's by a median 1.3%, and by at most 20%. In seven null tests, in which the guest was the host's own atom in a shaken supercell, the resistance came within 1.5% of the clean boundary's, and our margin for a real change is twice that. Without the refined run, what the guests add in the main method moved by a median 0.2% of the clean boundary's resistance, and by at most 3%, in 51 cells of 19 cases. A null test at copper's coherent twin was then 3.6% off, so without that run the margin is 7% at a boundary that reflects under a tenth.", "lab_check": "We found no usable measurement of what a known amount of an impurity adds to a boundary's resistance. On elemental metals' clean boundaries this method missed its lab check, as in earlier studies, since real polycrystals resisted up to several times as much.", "the_dilute_site": {"about": "In r²SCAN, PBEsol and RPBE, on r²SCAN's structures, scaled to each method's lattice, at a fixed length and at 0 K. A negative energy favours the boundary over the guest's lowest site in the bulk. In 20 tests, twice the area moved such an energy by about 0.04 eV on average (3 to 6% of the mean size), and by 0.2 eV at most. The lab check above isn't of these energies.", "sort": "an added atom", "distance_from_the_boundary's_plane_A": 0.02, "segregation_energy_eV": {"r²SCAN": -0.21, "PBEsol": -0.25, "RPBE": -0.19}}, "by_coverage": [{"guests_per_nm2": 1.21, "guests'_spacing_along_their_rows_and_between_those_A": [9.2, 9.0], "doubts": ["Some of these results are doubtful; see the notes after them."], "results": {"r²SCAN": {"specific_resistance_fOhm_m2": 0.643, "conductance_per_fOhm_m2": 0.8217, "perfect_crystal's_ballistic_conductance_per_fOhm_m2": 1.74, "percent_of_channels_reflected": 52.8, "program's_estimate_of_the_k_sum's_error_in_the_conductance_percent": 0.8}, "PBEsol": {"specific_resistance_fOhm_m2": 0.641, "conductance_per_fOhm_m2": 0.82, "perfect_crystal's_ballistic_conductance_per_fOhm_m2": 1.73, "percent_of_channels_reflected": 52.6, "program's_estimate_of_the_k_sum's_error_in_the_conductance_percent": 0.7}, "LAK": {"specific_resistance_fOhm_m2": 0.651, "conductance_per_fOhm_m2": 0.8177, "perfect_crystal's_ballistic_conductance_per_fOhm_m2": 1.75, "percent_of_channels_reflected": 53.3, "program's_estimate_of_the_k_sum's_error_in_the_conductance_percent": 0.8}}, "clean_boundary's_specific_resistance_fOhm_m2": {"r²SCAN": 0.649, "PBEsol": 0.648, "LAK": 0.657}, "added_resistance_fOhm_m2": {"r²SCAN": -0.006, "PBEsol": -0.006, "LAK": -0.006}, "added_as_percent_of_the_clean": {"r²SCAN": -1, "PBEsol": -1, "LAK": -1}, "agreement": "The change is within our margin of 3% in every method.", "in_r²SCAN": {"guest's_neighbours_within_1.25_times_its_shortest_bonds_A": {"Ru": [1.83, 2.04, 2.05, 2.14, 2.15]}, "widening_over_the_clean_boundary_A": 0.01, "grains'_slide_from_the_start_A": 0.0, "largest_change_in_a_distance_under_3.5_A_from_the_start_A": 0.05, "guest's_Bader_charge_e": -0.18}, "notes_on_the_results": {"doubts": ["In r²SCAN and PBEsol and LAK this cell or the clean one lacks the second, refined self-consistent run, so their difference is less sure.", "In the transmission's longer slab r²SCAN leaves a force of 0.12 eV/Å on a relaxed atom."]}}, {"guests_per_nm2": 3.63, "guests'_spacing_along_their_rows_and_between_those_A": [4.7, 5.9], "doubts": ["Some of these results are doubtful; see the notes after them."], "results": {"r²SCAN": {"specific_resistance_fOhm_m2": 0.598, "conductance_per_fOhm_m2": 0.853, "perfect_crystal's_ballistic_conductance_per_fOhm_m2": 1.74, "percent_of_channels_reflected": 51.0, "program's_estimate_of_the_k_sum's_error_in_the_conductance_percent": 0.7}, "PBEsol": {"specific_resistance_fOhm_m2": 0.597, "conductance_per_fOhm_m2": 0.851, "perfect_crystal's_ballistic_conductance_per_fOhm_m2": 1.73, "percent_of_channels_reflected": 50.8, "program's_estimate_of_the_k_sum's_error_in_the_conductance_percent": 0.7}, "LAK": {"specific_resistance_fOhm_m2": 0.604, "conductance_per_fOhm_m2": 0.8502, "perfect_crystal's_ballistic_conductance_per_fOhm_m2": 1.75, "percent_of_channels_reflected": 51.3, "program's_estimate_of_the_k_sum's_error_in_the_conductance_percent": 0.7}}, "clean_boundary's_specific_resistance_fOhm_m2": {"r²SCAN": 0.649, "PBEsol": 0.648, "LAK": 0.657}, "added_resistance_fOhm_m2": {"r²SCAN": -0.051, "PBEsol": -0.05, "LAK": -0.053}, "added_as_percent_of_the_clean": {"r²SCAN": -8, "PBEsol": -8, "LAK": -8}, "agreement": "All 3 methods with a value have it lower the resistance, by 8%.", "in_r²SCAN": {"guest's_neighbours_within_1.25_times_its_shortest_bonds_A": {"Ru": [1.86, 1.87, 1.92, 2.32]}, "widening_over_the_clean_boundary_A": 0.06, "grains'_slide_from_the_start_A": 0.39, "largest_change_in_a_distance_under_3.5_A_from_the_start_A": 0.41, "guest's_Bader_charge_e": -0.19}, "notes_on_the_results": {"doubts": ["From its start at the searched site the grains slid by 0.4 Å, and neighbours' distances changed by up to 0.4 Å. So the boundary has changed its form, and the added resistance includes that.", "In r²SCAN and PBEsol and LAK this cell or the clean one lacks the second, refined self-consistent run, so their difference is less sure.", "In the transmission's longer slab r²SCAN leaves a force of 0.13 eV/Å on a relaxed atom."]}}], "the_boundary": {"about": "In r²SCAN, for the clean boundary in the periodic bicrystal. A bond joins atoms within 3.24 Å. An atom is disturbed if its neighbours lie, as a root mean square, over a tenth of the shortest bond from their places in either grain.", "lattice_constants_A": [2.704, 2.704, 4.262], "energy_J_m2": 1.886, "excess_volume_A3_per_A2": 0.29, "repeat's_area_A2": 27.6, "the_boundary's_plane_is": "no mirror or glide plane", "disturbed_atoms_per_nm2": 32.7, "net_bonds_missing_per_nm2": 7.3, "shortest_distances_A": {"bicrystal": {"Ru–Ru": 2.43}, "bulk": {"Ru–Ru": 2.64}}}, "structure_at_3.63_guests_per_nm2": {"guest's_place_among_the_atoms_between_counted_from_0": 19, "repeat_in_the_plane_A": [[4.6836, 0.0, 0.0], [-2.3418, 5.8839, 0.0]], "lower_crystal": {"fills_the_heights_below_A": 3.332, "vectors_A": [[4.6836, 0.0, 0.0], [2.3418, 5.8839, 0.0], [2.3418, 0.9321, 0.9794]], "atoms_A": [["Ru", 2.165, 1.522, 5.046], ["Ru", 3.727, -0.022, 6.516]]}, "atoms_between_A": [["Ru", -0.955, 3.062, 3.582], ["Ru", -0.175, 0.591, 4.071], ["Ru", 1.384, 4.003, 4.555], ["Ru", 2.166, 1.531, 5.038], ["Ru", -0.954, 4.934, 5.535], ["Ru", -0.175, 2.456, 6.027], ["Ru", 1.382, 5.864, 6.517], ["Ru", 2.169, 3.387, 7.001], ["Ru", 1.391, 0.905, 7.497], ["Ru", -0.177, 4.322, 7.993], ["Ru", 3.723, 1.846, 8.475], ["Ru", 2.176, 5.243, 8.946], ["Ru", 1.381, 2.779, 9.425], ["Ru", 2.167, 0.313, 9.976], ["Ru", -0.969, 3.713, 10.472], ["Ru", -0.151, 1.251, 10.91], ["Ru", 1.376, 4.604, 11.36], ["Ru", 2.239, 2.152, 11.856], ["Ru", -1.088, 5.564, 12.534], ["H", 0.091, 1.105, 12.807], ["Ru", -0.062, 2.964, 12.95], ["Ru", 1.161, 5.179, 13.788], ["Ru", 2.584, 1.734, 14.253], ["Ru", -1.28, 4.283, 14.769], ["Ru", 0.265, 0.89, 15.111], ["Ru", 1.062, 3.359, 15.633], ["Ru", 0.271, 5.817, 16.201], ["Ru", 3.396, 2.4, 16.66], ["Ru", 2.604, 4.899, 17.164], ["Ru", 1.048, 1.477, 17.621], ["Ru", 0.277, 3.944, 18.12], ["Ru", 3.394, 0.54, 18.624], ["Ru", 2.61, 3.011, 19.097], ["Ru", -1.287, 5.492, 19.595], ["Ru", 0.276, 2.087, 20.082], ["Ru", 1.052, 4.562, 20.579], ["Ru", 2.615, 1.154, 21.068], ["Ru", -1.287, 3.626, 21.55], ["Ru", 0.274, 0.213, 22.041], ["Ru", 1.054, 2.686, 22.527]], "upper_crystal": {"fills_the_heights_above_A": 22.777, "vectors_A": [[-4.6836, 0.0, 0.0], [-2.3418, -5.8839, 0.0], [-2.3418, -0.9321, 0.9794]], "atoms_A": [["Ru", 2.616, -1.945, 18.124], ["Ru", 1.055, -0.402, 19.594]]}}, "run_times": ["r²SCAN relaxation between two leads, in our DFT code (67 atoms): 12 s on one H200.", "r²SCAN relaxation of a bicrystal and its third vector, in our DFT code, 2 runs (156 to 157 atoms): 80 to 492 s each on 32 vCPUs (AMD EPYC, Intel Xeon).", "r²SCAN relaxation between two leads, in our DFT code, 2 runs (68 to 202 atoms): 416 to 2,163 s each on 32 vCPUs (Intel Xeon).", "r²SCAN transmission in our DFT code (304 atoms): 558 s on one H100.", "PBEsol transmission in our DFT code (304 atoms): 512 s on one H100.", "LAK transmission in our DFT code (304 atoms): 625 s on one H100.", "r²SCAN transmission in our DFT code, 2 runs (101 to 102 atoms): 898 to 1,175 s each on 32 vCPUs (AMD EPYC, Intel Xeon).", "PBEsol transmission in our DFT code, 2 runs (101 to 102 atoms): 1,081 to 1,732 s each on 32 vCPUs (AMD EPYC, AMD EPYC 9755).", "LAK transmission in our DFT code, 2 runs (101 to 102 atoms): 980 to 1,302 s each on 32 vCPUs (AMD EPYC).", "r²SCAN relaxation of a bicrystal and its third vector, in our DFT code, 2 runs (52 to 53 atoms): 139 to 155 s each on 16 vCPUs (AMD EPYC, Intel Xeon)."]}